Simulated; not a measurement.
{"formula": "Zn2AlAsO6", "space_group": "C2/c", "property": "phonon spectrum", "method": {"name": "harmonic phonons by finite displacements in r²SCAN", "program": "The DFT code for the forces and phonopy 4.13 for the interpolation, with our own scripts for the force constants and sums", "known_error": "In our tests of r²SCAN on insulators without moments, the highest optical frequency at Γ, without any longitudinal shift, was typically 1.3% from the measured one (91 crystals) and the entropy at 298 K 1.2% (62), with nine in ten within about 6 and 4%, but one soft polar mode was 30% too low."}, "notes": ["The force constants are from frozen waves at 6 distinct wavevectors, on a superlattice that is at least 9 Å across.", "The LO–TO splitting is from Born charges and ε∞ found by perturbation theory with r²SCAN.", "The optical frequencies at Γ are without the shift of the longitudinal modes.", "On a superlattice under 10 Å across the displacements may be off by 5% or more, since it has few of the long waves on which they rest.", "The sums over the modes are given whether or not the crystal survives to each temperature, and leave out anharmonicity and thermal expansion.", "An instability between the calculated wavevectors could be missed, as could a weak one to a uniform strain.", "The Debye temperature is that of a Debye spectrum with the same mean frequency, and can lie far from the usual one, which rests on the sound waves.", "The dispersion's lines are in the reciprocal axes of the conventional cell, and run from Γ up to the wave that doubles the primitive cell. A point with * is interpolated, which is least sure for the lowest branches, and can make a real mode imaginary. At ζ = 0 the longitudinal modes have their shift for that direction. On a superlattice under 10 Å across, a low mode with * can be off by half or more, as one was in our test of HfVGe.", "Wavevectors q are in the reciprocal axes of the conventional cell.", "The remaining notes are on the crystal's structure and ground state.", "The gap in r²SCAN is typically 20 to 30% too narrow, by our tests."], "structure": {"cell": {"a": 9.525, "b": 8.597, "c": 4.989, "beta": 97.34}, "sites": [["Zn", "8f", 0.1886, 0.0986, 0.2906], ["Al", "4e", 0, 0.4146, 0.25], ["As", "4e", 0, 0.7623, 0.25], ["O", "8f", 0.1003, 0.2667, 0.0804], ["O", "8f", 0.1033, 0.4153, 0.6149], ["O", "8f", 0.1238, 0.105, 0.6459]], "relaxed_in": "r²SCAN", "starting_structure": "a calculated one from the Alexandria database"}, "values": {"has_imaginary_modes": false, "highest_frequency_cm-1": 809, "optical_frequencies_at_gamma_cm-1": [103, 132, 136, 144, 147, 148, 155, 170, 173, 185, 190, 196, 251, 264, 265, 269, 277, 282, 286, 297, 310, 370, 375, 385, 392, 400, 405, 420, 424, 425, 438, 452, 473, 496, 504, 511, 516, 518, 539, 550, 576, 588, 604, 610, 629, 631, 636, 642, 654, 695, 717, 722, 737, 737, 752, 766, 767], "highest_longitudinal_frequency_at_gamma_cm-1": 809, "frequencies_at_zone_boundary_cm-1": {"q = (1, 0, 0)": [63, 65, 108, 127, 134, 136, 148, 154, 156, 157, 167, 168, 207, 217, 223, 234, 254, 256, 268, 270, 283, 289, 299, 319, 369, 370, 373, 379, 391, 392, 415, 421, 425, 437, 444, 459, 502, 517, 520, 522, 533, 546, 559, 569, 582, 596, 623, 634, 635, 644, 650, 681, 691, 724, 728, 740, 742, 775, 792, 800], "q = (1/2, 1/2, 0)": [77, 85, 101, 109, 128, 139, 145, 155, 157, 164, 170, 182, 190, 201, 203, 234, 236, 262, 268, 273, 280, 294, 306, 307, 374, 374, 389, 391, 396, 417, 420, 426, 432, 438, 450, 458, 496, 497, 508, 533, 538, 540, 570, 579, 579, 615, 615, 630, 639, 640, 652, 691, 704, 726, 728, 748, 748, 755, 770, 796], "q = (1/2, 1/2, 1/2)": [99, 105, 119, 120, 129, 136, 140, 153, 156, 162, 167, 175, 187, 190, 220, 228, 258, 260, 267, 277, 302, 306, 326, 328, 335, 336, 349, 356, 390, 400, 421, 438, 439, 450, 466, 470, 490, 492, 529, 534, 548, 558, 563, 580, 589, 594, 599, 632, 639, 669, 676, 678, 701, 704, 738, 740, 744, 754, 774, 786], "q = (1, 0, 1/2)": [102, 102, 113, 113, 142, 142, 147, 147, 155, 155, 174, 174, 183, 183, 228, 228, 256, 256, 285, 285, 308, 308, 317, 317, 340, 340, 353, 353, 396, 396, 417, 417, 442, 442, 470, 470, 491, 491, 530, 530, 553, 553, 567, 567, 607, 607, 618, 618, 629, 629, 675, 675, 709, 709, 732, 732, 756, 756, 787, 787], "q = (0, 0, 1/2)": [105, 105, 108, 108, 128, 128, 148, 148, 166, 166, 171, 171, 173, 173, 214, 214, 246, 246, 275, 275, 314, 314, 324, 324, 340, 340, 360, 360, 389, 389, 441, 441, 446, 446, 469, 469, 494, 494, 539, 539, 546, 546, 556, 556, 591, 591, 623, 623, 649, 649, 688, 688, 715, 715, 735, 735, 743, 743, 774, 774]}, "dispersion_cm-1": {"(ζ, 0, 0)": {"ζ = 0": [0, 0, 0, 103, 132, 136, 144, 148, 155, 164, 170, 173, 190, 196, 226, 251, 264, 269, 274, 277, 282, 286, 300, 310, 370, 375, 386, 391, 402, 405, 420, 424, 425, 440, 452, 473, 496, 504, 511, 516, 520, 539, 550, 576, 588, 610, 627, 631, 636, 642, 654, 695, 715, 720, 722, 737, 737, 766, 767, 804], "ζ = 1/2*": [42, 47, 114, 118, 129, 131, 141, 143, 157, 160, 165, 172, 194, 204, 225, 245, 261, 263, 274, 274, 282, 286, 298, 315, 365, 374, 380, 390, 392, 403, 415, 425, 426, 437, 449, 465, 499, 511, 518, 519, 525, 535, 554, 578, 584, 605, 623, 634, 636, 640, 652, 694, 699, 723, 724, 738, 741, 771, 779, 803], "ζ = 1": [63, 65, 108, 127, 134, 136, 148, 154, 156, 157, 167, 168, 207, 217, 223, 234, 254, 256, 268, 270, 283, 289, 299, 319, 369, 370, 373, 379, 391, 392, 415, 421, 425, 437, 444, 459, 502, 517, 520, 522, 533, 546, 559, 569, 582, 596, 623, 634, 635, 644, 650, 681, 691, 724, 728, 740, 742, 775, 792, 800]}, "(0, ζ, 0)": {"ζ = 0": [0, 0, 0, 103, 131, 136, 144, 147, 148, 158, 170, 173, 185, 190, 198, 263, 264, 265, 269, 277, 284, 286, 297, 310, 373, 385, 391, 400, 405, 414, 420, 424, 425, 438, 452, 473, 496, 504, 511, 518, 539, 550, 559, 588, 604, 610, 629, 631, 634, 636, 654, 695, 701, 717, 737, 737, 743, 752, 767, 800], "ζ = 1/2*": [55, 87, 97, 125, 129, 133, 139, 150, 157, 161, 169, 178, 182, 201, 216, 237, 239, 261, 264, 271, 282, 298, 299, 311, 371, 375, 391, 392, 399, 414, 423, 425, 431, 438, 450, 457, 495, 498, 511, 534, 534, 545, 568, 586, 592, 608, 615, 634, 639, 642, 650, 691, 692, 728, 730, 735, 750, 763, 773, 799], "ζ = 1": [63, 65, 108, 127, 134, 136, 148, 154, 156, 157, 167, 168, 207, 217, 223, 234, 254, 256, 268, 270, 283, 289, 299, 319, 369, 370, 373, 379, 391, 392, 415, 421, 425, 437, 444, 459, 502, 517, 520, 522, 533, 546, 559, 569, 582, 596, 623, 634, 635, 644, 650, 681, 691, 724, 728, 740, 742, 775, 792, 800]}, "(0, 0, ζ)": {"ζ = 0": [0, 0, 0, 103, 133, 136, 144, 148, 153, 155, 170, 173, 190, 194, 196, 251, 264, 267, 269, 277, 282, 286, 297, 310, 370, 375, 386, 391, 402, 405, 420, 425, 426, 452, 473, 487, 496, 504, 511, 516, 539, 550, 576, 588, 591, 605, 610, 631, 636, 642, 654, 689, 695, 722, 737, 737, 751, 766, 767, 781], "ζ = 1/4*": [60, 74, 105, 105, 127, 141, 141, 146, 153, 161, 166, 172, 175, 186, 204, 236, 239, 259, 266, 282, 301, 307, 314, 320, 339, 352, 371, 386, 397, 408, 424, 427, 445, 463, 465, 468, 486, 509, 529, 530, 533, 556, 566, 574, 585, 597, 616, 630, 640, 653, 667, 690, 699, 725, 731, 737, 746, 760, 769, 778], "ζ = 1/2": [105, 105, 108, 108, 128, 128, 148, 148, 166, 166, 171, 171, 173, 173, 214, 214, 246, 246, 275, 275, 314, 314, 324, 324, 340, 340, 360, 360, 389, 389, 441, 441, 446, 446, 469, 469, 494, 494, 539, 539, 546, 546, 556, 556, 591, 591, 623, 623, 649, 649, 688, 688, 715, 715, 735, 735, 743, 743, 774, 774]}}, "density_of_states": {"bin_width_cm-1": 50, "percent_of_modes": [0, 3, 9, 11, 5, 8, 6, 7, 7, 6, 7, 7, 7, 5, 7, 5, 0]}, "mean_frequency_cm-1": 415, "mean_frequency_by_element_cm-1": {"Zn": 194, "Al": 419, "As": 315, "O": 505}, "debye_temperature_of_the_mean_frequency_K": 797, "widest_gap_cm-1": 0, "zero_point_energy_meV_per_atom": 77.3, "vibrational_free_energy_meV_per_atom": {"50 K": 77, "100 K": 76, "200 K": 69, "298 K": 56, "600 K": -19, "1000 K": -171}, "vibrational_entropy_J_per_K_mol_atoms": {"50 K": 0.7, "100 K": 3.4, "200 K": 9.9, "298 K": 16.1, "600 K": 30.4, "1000 K": 42.4}, "isochoric_heat_capacity_J_per_K_mol_atoms": {"50 K": 2.0, "100 K": 6.1, "200 K": 13.2, "298 K": 17.7, "600 K": 22.6, "1000 K": 24.0}, "isochoric_specific_heat_at_298_K_J_per_g_K": 0.537, "mean_on_site_force_constant_N_per_m": {"Zn": 189, "Al": 320, "As": 580, "O": 274}, "rms_displacement_along_one_axis_at_298_K_Å": {"Zn": 0.075, "Al": 0.064, "As": 0.057, "O": 0.074}, "rms_displacement_along_one_axis_at_0_K_Å": {"Zn": 0.041, "Al": 0.043, "As": 0.032, "O": 0.052}, "rms_displacement_by_axis_at_298_K_Å": {"Zn": {"a": 0.076, "b": 0.076, "c": 0.075}, "Al": {"a": 0.072, "b": 0.059, "c": 0.058}, "As": {"a": 0.062, "b": 0.057, "c": 0.053}, "O": {"a": 0.079, "b": 0.072, "c": 0.069}}}, "ground_state": {"method": "r²SCAN", "program": "dft", "energy_above_hull_meV_per_atom": 41, "magnetic_order": "none"}, "notes_on_the_results": {"notes": ["The zone's boundary is listed only where a wave doubles the cell. The softest mode there has 39% of its kinetic energy on Zn, 27% on O and 26% on As, and moves the atoms mostly along b.", "The spectrum has no gap wider than 6 cm⁻¹."]}, "run_times": {"this_property": ["r²SCAN single point (20 atoms, 96 k-points): 21 s on 4 vCPUs (AMD EPYC).", "r²SCAN single point, 138 runs: from 8 s (20 atoms, 96 k-points) to 44 s (40 atoms, 48 k-points) on 16 vCPUs, summing to 49 min.", "r²SCAN DFPT permittivity and Born charges with their ground state (20 atoms, 48 k-points, further k-points of its own for the field's response): 19 s on 16 vCPUs (AMD EPYC).", "phonopy, phonon spectrum and thermal properties from given force constants (20 atoms): 7 s on 4 vCPUs (AMD EPYC).", "phonopy, phonon density of states from given force constants (20 atoms): 4 s on 4 vCPUs (AMD EPYC).", "phonopy, phonon dispersion from given force constants (20 atoms): 1 s on 4 vCPUs (AMD EPYC).", "Together these used 13 vCPU-hours."]}}